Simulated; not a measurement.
{"formula": "WRh3Al2", "space_group": "P4/mmm", "property": "relaxed structure and formation energy", "method": {"name": "r²SCAN", "program": "dft", "known_error": "On alloys and other crystals with few anions or none in our tests, it missed measured formation enthalpies by 0.05 eV per atom and volumes by 1.5% on average. Its competing phases and elements may have used any of our builds. Put on one zero, their energies agreed within 0.13 meV per atom in nine of ten, but about one magnetic run in fifty ended in another state."}, "notes": ["A learned potential took the relaxation's first steps, and DFT finished it. No distortion of lower symmetry was looked for, except any that an order of spins or orbitals brings, so the crystal may be unstable against one.", "The values with spin–orbit coupling rest on a further run, with no atom moved. All the others leave it out.", "The hull is built from a list of measured and predicted phases of these elements, in the same method. Most of those were relaxed by a learned potential and then loosely by DFT, which in a few left the potential's cell as it was.", "In our tests the cohesive energies of 22 transition metals missed by 0.4 eV per atom on average, and a compound carries its elements' errors in proportion.", "The states at the Fermi level are averaged over about 0.1 eV.", "A label such as Rh1 counts that element's sites, in the structure's order.", "The formation energy is relative to bcc W, fcc Rh and fcc Al.", "Our list of phases has no other structure of this formula, so none was compared."], "values": {"formation_energy_eV_per_atom": -0.799, "energy_above_hull_meV_per_atom": 44, "cohesive_energy_eV_per_atom": 6.04, "band_gap_eV": 0.0, "states_at_fermi_level_per_eV_per_atom": 0.26, "unenhanced_sommerfeld_coefficient_mJ_per_K2_per_mol_of_atoms": 0.61, "density_g_per_cm3": 11.1, "volume_Å3_per_atom": 13.63, "magnetic_order": "none", "formation_energy_with_spin_orbit_eV_per_atom": -0.792, "band_gap_with_spin_orbit_eV": 0.0, "states_at_fermi_level_with_spin_orbit_per_eV_per_atom": 0.26, "dimensions_of_bonding": 3, "is_polar": false, "nearest_neighbours_Å": {"Rh–Al": 2.55, "W–Rh": 2.76}, "neighbours": {"W": "8 Rh at 2.76 Å and 4 W at 2.87 Å [cuboctahedron]", "Rh1": "8 Al at 2.56 Å and 6 Rh (4 at 2.87 and 2 at 3.11 Å)", "Rh2": "4 Al at 2.55 Å, 4 W at 2.76 Å and 5 Rh (4 at 2.87 and 1 at 3.11 Å)", "Al": "8 Rh (4 at 2.55 and 4 at 2.56 Å) and 4 Al at 2.87 Å"}, "shortest_distances_of_other_pairs_Å": {"W–Al": 3.42}, "lowest_mixture_of_other_formulas": [{"formula": "RhAl", "space_group": "Pm-3m", "share_of_atoms": 0.667, "formation_energy_eV_per_atom": -1.167, "structure_is_from": "the Materials Project"}, {"formula": "WRh2", "space_group": "Pnma", "share_of_atoms": 0.25, "formation_energy_eV_per_atom": -0.264, "structure_is_from": "Alexandria"}, {"formula": "W", "share_of_atoms": 0.083}], "energy_above_that_mixture_meV_per_atom": 44}, "structure": {"cell": {"a": 2.866, "c": 9.959}, "sites": [["W", "1a", 0, 0, 0], ["Rh", "1d", 0.5, 0.5, 0.5], ["Rh", "2h", 0.5, 0.5, 0.1878], ["Al", "2g", 0, 0, 0.3437]], "relaxed_in": "r²SCAN", "before_relaxation": {"source": "a calculated one from the Alexandria database", "space_group": "P4/mmm", "cell": {"a": 2.886, "c": 10.083}, "sites": [["W", "1a", 0, 0, 0], ["Rh", "1d", 0.5, 0.5, 0.5], ["Rh", "2h", 0.5, 0.5, 0.1859], ["Al", "2g", 0, 0, 0.344]]}}, "notes_on_the_results": {"notes": ["No lower state came from starting with parallel or opposed spins."]}, "run_times": {"relaxation_and_ground_state": ["The learned potential PET-MAD, first guess at the structure, which DFT may not use (6 atoms): 10 s on 4 vCPUs (Intel Xeon).", "r²SCAN single point, 11 runs: from 5 s (6 atoms, 392 k-points, light settings) to 15 s (12 atoms, 200 k-points, spin-polarised, light settings) on 4 vCPUs, summing to 99 s.", "r²SCAN relaxation (6 atoms, 486 k-points, 5 steps): 10 s on 4 vCPUs (AMD EPYC).", "r²SCAN single point with band energies (6 atoms, 512 k-points, bands at 256 k-points): 13 s on 4 vCPUs (Intel Xeon).", "r²SCAN single point with density of states (6 atoms, 200 k-points, 1,600-point k-mesh for the density of states): 11 s on 4 vCPUs (Intel Xeon).", "r²SCAN+SOC single point with density of states (6 atoms, 200 k-points, 1,600-point k-mesh for the density of states): 9 s on 16 vCPUs (AMD EPYC).", "Together these used 12 vCPU-minutes."]}}